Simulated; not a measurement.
{"formula": "TlCoUSe3", "space_group": "Cmcm", "property": "electric field gradients and quadrupole couplings", "method": {"name": "r²SCAN+rVV10", "program": "dft", "known_error": "In our tests on 74 crystals, none a known magnet or with a U, 83 quadrupole couplings lay typically 10% from the measured ones, but small ones can be far off, and in four salts with nearly degenerate d orbitals Fe's Mössbauer splittings were mostly 1.6 to 3 times too large."}, "notes": ["The gradients are for atoms at rest. Vzz is the tensor's principal value of largest size. A coupling is the size of eQVzz/h, for the isotope's tabulated quadrupole moment Q (Stone, IAEA, INDC(NDS)-0833, 2021). A site's number counts its element's sites in the structure's order.", "Spin–orbit coupling is left out, which can move the gradients at and beside Tl and U. In our tests it moved some heavy elements' by next to nothing, and Bi's in Bi₂Se₃ by over half.", "We haven't compared a gradient at Tl with measurement, so the known error doesn't cover it.", "The gradients are those of the magnetic state, whose order, uneven filling of the orbitals or slight distortion can give a site a gradient or an asymmetry that the structure's symmetry forbids. Where it makes a site's atoms differ, the largest is given. An NQR line leaves out the hyperfine field of that order, which would split it.", "The remaining notes are on the crystal's structure and ground state.", "A partly filled 5f shell has several states in r²SCAN, and a calculation can end in one that is up to 0.1 eV per atom above the lowest, with another gap and another ranking of the magnetic orders.", "The ground state's moments on uranium are the spins alone, without the orbital moments that spin–orbit coupling brings. The real moments on uranium, and their order, may be quite different, or they may vanish.", "r²SCAN puts the filled 5f levels of uranium too high and the empty ones too low, so the real gap may be much wider than r²SCAN's.", "r²SCAN+rVV10 can choose the wrong magnetic order, or give one to a crystal that really has none.", "r²SCAN puts the magnetic metals Cr, Fe and Co too low in energy beside many of their compounds, so this crystal's energy above the hull may be too high."], "caution": "The crystal's structure or ground state is in some doubt; see the notes after the results.", "structure": {"cell": {"a": 4.01, "b": 14.476, "c": 10.674}, "sites": [["Tl", "4c", 0, 0.2572, 0.25], ["Co", "4c", 0, 0.5438, 0.25], ["U", "4a", 0, 0, 0], ["Se", "4c", 0, 0.9389, 0.25], ["Se", "8f", 0, 0.3663, 0.5611]], "relaxed_in": "r²SCAN+rVV10", "starting_structure": "a calculated one from the Alexandria database"}, "values": {"sites": {"Tl": {"Vzz_1e21_V_per_m2": 2.59, "asymmetry": 0.23}, "Co": {"Vzz_1e21_V_per_m2": 2.96, "asymmetry": 0.18, "Vzz_axis": "at 84° to its shortest bond (to Se)", "isotope": "59Co", "quadrupole_coupling_size_MHz": 30.1, "highest_NQR_line_MHz": 6.42}, "U": {"Vzz_1e21_V_per_m2": null}, "Se1": {"Vzz_1e21_V_per_m2": -11.3, "asymmetry": 0.63}, "Se2": {"Vzz_1e21_V_per_m2": 9.08, "asymmetry": 0.36}}}, "ground_state": {"method": "r²SCAN+rVV10", "program": "dft", "energy_above_hull_meV_per_atom": 8, "magnetic_order": "antiferromagnetic"}, "notes_on_the_results": {"notes": ["In 10²¹ V/m², Vzz comes out as −8.43 (asymmetry 0.44) at U. That isn't given as a value, since the f shell may be partly filled, and this calculation can't be relied on for which of its orbitals are filled.", "By Löwdin's projections, Co's d orbitals hold 7.69 electrons, and dxy + dx²−y² − (dxz + dyz)/2 − dz² is +0.04, with z along the axis of Vzz. These counts move charge from anions to cations, so they compare only between sites with like neighbours, and to about 0.03 electron. A positive imbalance makes Vzz more positive, but uneven p orbitals, which aren't counted, often outweigh it.", "The remaining notes are on the crystal's structure and ground state.", "In its magnetic order, a distortion shifts atoms by up to 0.03 Å, which is averaged out in the structure that is given.", "The ground state's band edges weren't searched for again with spin–orbit coupling, so its gap with that may be too wide."]}, "run_times": {"this_property": ["r²SCAN+rVV10 single point with electric field gradients, with its SCF unconverged, 2 runs (24 atoms, 144 k-points, spin-polarised): 7.6 to 20 min each on 16 vCPUs (Intel Xeon).", "r²SCAN+rVV10 single point with electric field gradients (24 atoms, 144 k-points, spin-polarised): 35 min on 32 vCPUs (Intel Xeon).", "r²SCAN+rVV10 single point, with its SCF unconverged (24 atoms, 144 k-points, spin-polarised): 11 min on 16 vCPUs (Intel Xeon).", "r²SCAN+rVV10 single point (24 atoms, 144 k-points, spin-polarised): 32 min on 32 vCPUs (Intel Xeon).", "Together these used 46 vCPU-hours."]}}